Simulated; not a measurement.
{"step": "CH3C(CH)CHC(CH)CH3* + O* → CH3C(C)CHC(CH)CH3* + OH*", "face": "Ru(10-15)", "about": "Part of a network of reactions for the thermal atomic layer deposition of Ru on itself. The slab was cut from the crystal at rev-vdW-DF2's lattice (a = 2.711, c = 4.276 Å), and is 7.2 Å thick, with its lowest 50% of atoms held. It has narrow (0001) terraces, between steps of both close-packed sorts. In rev-vdW-DF2's tests of this slab with Cl, CO and an adatom, a finer k-mesh than the energies' moved an energy of adsorption by up to 0.01 eV (0.6%), a wider cell (where the site was the same) by 0.01 eV (0.6%), and more held layers by 0.13 eV (7.0%), where the percentages are of those energies' mean size.", "method": "Plane-wave PAW DFT in our DFT code. rev-vdW-DF2 made the structures and vibrations, from starts that learned potentials proposed, and r²SCAN+rVV10, optB88-vdW and RPBE are single points on those structures. optB88-vdW is close kin to rev-vdW-DF2, so their agreement shows little, and RPBE has no dispersion, so it binds large fragments too weakly. A star marks what is adsorbed. Each fragment is alone in its cell on a clean face, where a film that grows is crowded and rough. Energies are electronic, with no zero-point energy unless they say so. The slab is Ru80, with its lowest 40 atoms held, in a cell of 1.35 nm² by 25 Å, with a dipole correction. Its k-mesh is 2×2 shifted for structures and 3×3 for energies, which are extrapolated from a Gaussian smearing of 0.2 eV. Each energy had a search for lower electronic states. rev-vdW-DF2's also tested for a magnet, and the other methods have spin only where it found one. Wavenumbers are with the slab held still, so by the reduced mass the stretch of a bond to one of its atoms is too low, by up to about half where that atom is much the lighter. Reactants and products are each at their lowest found, and apart, from runs that aren't among those timed here. Atoms count as bonded within 1.22 times the sum of their covalent radii plus 0.1 Å, and hollows of different stacking aren't told apart.", "search": "The learned potential PET-MAD began 18 scans and 40 guesses with the bonds half made, and refined the lowest, which it also tried at 24 other places. Another learned potential climbed from 32 copies of the lowest tops. DFT tried 3 of the lowest paths, and a lower one may exist. Moves between sites and conformers are taken to be faster than the step. One calculator jumped between all these structures, which is the likely cause of any warning on its trajectory's energy.", "known_errors": ["Against 15 barriers of small molecules on Ru, Rh, Ir and NiAl, derived from measurements (three are those of functionals that match molecular beams, one of them RPBE), the mean absolute error was 0.41 eV (46% of the mean size) in rev-vdW-DF2, 0.50 (55%) in r²SCAN+rVV10, 0.35 (39%) in optB88-vdW and 0.16 (18%) in RPBE. On average rev-vdW-DF2 put the 7 from the gas 0.56 eV (77%) too low, the 5 splittings on the surface 0.29 eV (31%) too low and the 3 recombinations 0.28 eV (22%) too high. In rev-vdW-DF2, 29 differences between them of over 0.2 eV (0.87 on average) were 58% off, and 86% had the right sign. So rev-vdW-DF2 missed our pass mark (0.2 eV and 25%, with differences under 50% off and 85% right in sign). RPBE met it. Trends between faces are barely tested. No measured case had a halogen, a precursor or a large ligand, or was on Mo or a silicide.", "A random 162 steps were searched again on PET-MAD alone, about three times as hard and from another seed. In rev-vdW-DF2 its top was over 0.1 eV lower (about 14% of a typical barrier) in 24, and that much higher in 11. Only 10 of the lower ones were converged saddles that lead to the products, and those were at most 0.5 eV lower.", "As a test of the program alone, VASP made r²SCAN+rVV10 single points on the same structures for 1099 steps of smaller fragments without spin. Its barriers differed from our DFT code's by a mean 0.004 eV (0.6% of their mean size), and by at most 0.03."], "outcome": "The top is a saddle that was converged on DFT's forces, with a negative curvature along its mode. DFT relaxations from its two sides gave the structures before and after it. Those could stop at 0.05 eV/Å, so either may be a shelf and no true minimum.", "top_above_the_reactants_eV": {"rev-vdW-DF2": 1.01, "r²SCAN+rVV10": 1.1, "optB88-vdW": 1.11, "RPBE": 1.15, "range": "0.14 eV, 13% of their mean size (0.10 eV without RPBE)"}, "reaction_energy_eV": {"rev-vdW-DF2": -0.38, "r²SCAN+rVV10": -0.52, "optB88-vdW": -0.13, "RPBE": 0.05, "range": "0.57 eV, 211% of their mean size (0.39 eV without RPBE)", "signs": "differ, but only by RPBE's"}, "rates": {"about": "By transition-state theory, at kT/h over the highest in free energy of the top and the two sides, with no tunnelling, diffusion or count of equivalent paths. Where two fragments meet, a constant is per site, and is to be multiplied by both coverages. The adsorbate's atoms vibrate harmonically on a rigid slab, with imaginary modes and those under 50 cm⁻¹ raised to that, which understates the entropy of what is loosely bound.", "°C": [200, 300, 400], "forward": {"rev-vdW-DF2_zero_point_change_to_the_top_eV": -0.19, "rev-vdW-DF2_prefactor_over_the_top_at_300_°C_per_s": "7.3e+12", "log10_rate_constant_per_s": {"rev-vdW-DF2": [4.1, 5.7, 6.8], "r²SCAN+rVV10": [3.2, 4.9, 6.2], "optB88-vdW": [3.0, 4.8, 6.1], "RPBE": [2.6, 4.4, 5.7], "range": [1.5, 1.3, 1.1], "range_without_RPBE": [1.1, 0.9, 0.7]}}, "backward": {"rev-vdW-DF2_zero_point_change_to_the_top_eV": -0.04, "rev-vdW-DF2_prefactor_over_the_top_at_300_°C_per_s": "1.1e+13", "log10_rate_constant_per_s": {"rev-vdW-DF2": [-1.4, 1.1, 2.9], "r²SCAN+rVV10": [-3.7, -0.8, 1.3], "optB88-vdW": [0.3, 2.6, 4.2], "RPBE": [1.7, 3.7, 5.1], "range": [5.4, 4.5, 3.8], "range_without_RPBE": [4.0, 3.4, 2.9]}}}, "in_rev-vdW-DF2": {"apart": {"CH3C(CH)CHC(CH)CH3*": "C to 2 Ru; C to 1 Ru (×3); C to 3 Ru", "O*": "O to 2 Ru", "CH3C(C)CHC(CH)CH3*": "C to 3 Ru (×2); C to 2 Ru (×2); C to 1 Ru (×3); H to 1 Ru (×3)", "OH*": "O to 2 Ru"}, "along_the_path": {"before": {"eV_against_the_top_on_the_structures_mesh": -0.53, "parting_C11–H12_Å": 1.13, "forming_H12–O17_Å": 2.52, "bonded": "C to 3 Ru (×2); H to 1 Ru; C to 1 Ru (×3); O to 2 Ru"}, "top": {"eV_against_the_top_on_the_structures_mesh": 0.0, "parting_C11–H12_Å": 1.33, "forming_H12–O17_Å": 1.35, "bonded": "C to 3 Ru (×2); H to 1 Ru; C to 1 Ru (×2); O to 2 Ru"}, "after": {"eV_against_the_top_on_the_structures_mesh": -0.81, "parting_C11–H12_Å": 2.6, "forming_H12–O17_Å": 0.98, "bonded": "C to 3 Ru (×2); H to 1 Ru; C to 1 Ru (×2); O to 2 Ru"}}, "at_the_top": {"bonds_to_the_slab_Å": {"C1–Ru(s)": [2.06, 2.16, 2.19], "H2–Ru(s)": [2.01], "C3–Ru(s)": [2.18], "C10–Ru(s)": [2.21], "C11–Ru(s)": [2.03, 2.14, 2.23], "O17–Ru(s)": [1.98, 2.03]}, "own_bonds_Å": {"C1–H2": 1.15, "C1–C3": 1.44, "C3–C4": 1.51, "C3–C8": 1.44, "C8–C10": 1.45, "C10–C11": 1.44, "C11–H12": 1.33, "C10–C13": 1.51}, "bader_charge_e": -1.52, "bader_charges_e": {"C1": -0.39, "C3": -0.07, "C4": 0.03, "C8": -0.1, "C10": -0.07, "C11": -0.54, "C13": 0.02, "O17": -0.91}, "work_function_eV": {"clean": 4.87, "with_it": 4.35}, "d_band_centre_of_the_bonded_atoms_when_clean_eV": -1.42, "largest_move_of_a_slab_atom_Å": 0.25, "wavenumbers_cm-1": "1379i 100 123 133 153 176 191 225 242 252 274 322 390 412 448 468 488 553 556 594 650 725 832 879 887 930 966 984 994 1008 1070 1084 1156 1221 1284 1316 1331 1354 1384 1403 1404 1429 1436 2433 2812 2927 2940 2990 2996 3016 3020", "structure_Å": "C1 0.00 0.00 1.25; H2 -0.18 -1.00 1.78; C3 -0.41 1.14 2.02; C4 -1.37 1.00 3.17; H5 -2.09 0.19 3.00; H6 -0.82 0.80 4.10; H7 -1.95 1.93 3.31; C8 0.27 2.40 1.83; H9 -0.10 3.23 2.45; C10 1.62 2.54 1.34; C11 2.15 1.53 0.45; H12 3.36 1.07 0.78; C13 2.50 3.54 2.03; H14 1.95 4.48 2.24; H15 3.38 3.80 1.41; H16 2.87 3.12 2.99; O17 4.61 0.67 1.12; Ru(s) 1.05 0.13 -0.52; Ru(s) -1.31 1.26 0.03; Ru(s) -0.96 -1.48 -0.01; Ru(s) 0.80 2.89 -0.68; Ru(s) 3.10 1.73 -1.46; Ru(s) 5.45 1.97 -0.11; Ru(s) 5.59 -0.65 -0.07"}}, "run_times": ["a search for a fragment's poses with the learned potential PET-MAD (96 atoms): 647 s on 16 vCPUs (AMD EPYC).", "a search for a step's saddles with the learned potential PET-MAD (97 atoms): 2,120 s on 16 vCPUs (AMD EPYC).", "rev-vdW-DF2 search for a saddle and its ends in our DFT code, with the learned potential PET-MAD choosing the steps, 2 runs (97 atoms): 824 to 2,585 s each on 16 vCPUs (AMD EPYC, Intel Xeon).", "rev-vdW-DF2 relaxation of a slab in our DFT code (80 atoms): 45 s on 16 vCPUs (AMD EPYC).", "rev-vdW-DF2 single point on a slab in our DFT code, with a search for lower electronic states, 3 runs (80 to 97 atoms): 31 to 932 s each on 16 vCPUs (AMD EPYC, Intel Xeon).", "r²SCAN+rVV10 single point on a slab in our DFT code, with a search for lower electronic states, 2 runs (80 to 97 atoms): 170 to 601 s each on 16 vCPUs (AMD EPYC, Intel Xeon).", "optB88-vdW single point on a slab in our DFT code, with a search for lower electronic states, 2 runs (80 to 97 atoms): 45 to 75 s each on 16 vCPUs (AMD EPYC).", "RPBE single point on a slab in our DFT code, with a search for lower electronic states, 2 runs (80 to 97 atoms): 39 to 52 s each on 16 vCPUs (AMD EPYC).", "searches for saddles and their ends with a learned potential, and not DFT (97 atoms): 21 s on one shared H100.", "rev-vdW-DF2 force constants of an adsorbate by finite differences in our DFT code, 3 runs (97 atoms): 1,018 to 1,851 s each on 16 vCPUs (AMD EPYC, Intel Xeon)."]}